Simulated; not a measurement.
{"formula": "MgZr2Zn2", "space_group": "Cmmm", "property": "relaxed structure and formation energy", "method": {"name": "r²SCAN", "program": "dft", "known_error": "On alloys and other crystals with few anions or none in our tests, it missed measured formation enthalpies by 0.05 eV per atom and volumes by 1.5% on average. Its competing phases and elements may have used any of our builds. Put on one zero, their energies agreed within 0.13 meV per atom in nine of ten, but about one magnetic run in fifty ended in another state."}, "notes": ["A learned potential took the relaxation's first steps, and DFT finished it. No distortion of lower symmetry was looked for, except any that an order of spins or orbitals brings, so the crystal may be unstable against one.", "The hull is built from a list of measured and predicted phases of these elements, in the same method. Most of those were relaxed by a learned potential and then loosely by DFT, which in a few left the potential's cell as it was.", "In our tests the cohesive energies of 22 transition metals missed by 0.4 eV per atom on average, and a compound carries its elements' errors in proportion.", "The states at the Fermi level are averaged over about 0.1 eV.", "The formation energy is relative to hcp Mg, ω-Zr (lower in r²SCAN than its usual form) and hcp Zn.", "Our list of phases has no other structure of this formula, so none was compared."], "structure": {"cell": {"a": 4.209, "b": 13.777, "c": 3.298}, "sites": [["Mg", "2a", 0, 0, 0], ["Zr", "4j", 0, 0.3737, 0.5], ["Zn", "4i", 0, 0.2001, 0]], "relaxed_in": "r²SCAN", "before_relaxation": {"source": "a calculated one from the Alexandria database", "space_group": "Cmmm", "cell": {"a": 4.286, "b": 13.891, "c": 3.25}, "sites": [["Mg", "2a", 0, 0, 0], ["Zr", "4j", 0, 0.3768, 0.5], ["Zn", "4i", 0, 0.2001, 0]]}}, "values": {"formation_energy_eV_per_atom": -0.206, "energy_above_hull_meV_per_atom": 51, "cohesive_energy_eV_per_atom": 3.41, "band_gap_eV": 0.0, "states_at_fermi_level_per_eV_per_atom": 0.72, "unenhanced_sommerfeld_coefficient_mJ_per_K2_per_mol_of_atoms": 1.69, "density_g_per_cm3": 5.86, "volume_Å3_per_atom": 19.13, "magnetic_order": "none", "dimensions_of_bonding": 3, "is_polar": false, "nearest_neighbours_Å": {"Zn–Zn": 2.51, "Mg–Zn": 2.76, "Zr–Zn": 2.86}, "neighbours": {"Mg": "2 Zn at 2.76 Å (180° apart), 8 Zr at 3.19 Å and 2 Mg at 3.30 Å [cuboctahedron]", "Zr": "6 Zn (4 at 2.86 and 2 at 2.90 Å), 4 Mg at 3.19 Å and 3 Zr (2 at 3.30 and 1 at 3.48 Å)", "Zn": "2 Zn at 2.51 Å, 1 Mg at 2.76 Å and 6 Zr (4 at 2.86 and 2 at 2.90 Å)"}, "lowest_mixture_of_other_formulas": [{"formula": "ZrZn", "space_group": "Pm-3m", "share_of_atoms": 0.8, "formation_energy_eV_per_atom": -0.322, "structure_is_from": "the Materials Project"}, {"formula": "Mg", "share_of_atoms": 0.2}], "energy_above_that_mixture_meV_per_atom": 51}, "notes_on_the_results": {"notes": ["No lower state came from starting with parallel or opposed spins."]}, "run_times": {"relaxation_and_ground_state": ["The learned potential PET-MAD, first guess at the structure, which DFT may not use (5 atoms): 11 s on 4 vCPUs (AMD EPYC).", "r²SCAN single point, 10 runs: from 7 s (5 atoms, 336 k-points, light settings) to 21 s (10 atoms, 192 k-points, spin-polarised, light settings) on 4 vCPUs, summing to 2.1 min.", "r²SCAN single point, 2 runs (10 atoms, spin-polarised, light settings): 6 s (192 k-points) and 9 s (168 k-points) on 16 vCPUs (AMD EPYC).", "r²SCAN relaxation (5 atoms, 384 k-points, 6 steps): 19 s on 4 vCPUs (AMD EPYC).", "r²SCAN single point with band energies (5 atoms, 448 k-points, bands at 367 k-points): 17 s on 4 vCPUs (AMD EPYC).", "Together these used 16 vCPU-minutes."]}}